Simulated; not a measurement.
{"formula": "Ti3RhIr2", "space_group": "P4/mmm", "property": "optical response and colour of a metal", "method": {"name": "r²SCAN", "program": "dft", "known_error": "In our tests on 21 metals, its reflectance near 633 nm missed the measured one by 4 percentage points in the median, but by 19 to 28 in copper, TiN and AuAl₂, and in an earlier test by 38 in VN."}, "notes": ["The spectrum is that of independent particles, without local fields or spin–orbit coupling. The free electrons' damping isn't calculated, but taken as 0.1 eV. The transitions between bands are smeared by 0.1 eV, and their lifetimes, which would smooth peaks and dips, are left out.", "A reflectance is a flat surface's at normal incidence, and the colour is that of its mirror reflection in daylight. They and ε are means over polarisations. The film is free-standing and has that mean ε, and the sunlight is AM1.5G. The sphere is far smaller than the wavelength, and a value for a range is a mean over photon energy. The dip is the lowest clear local minimum from 390 to 750 nm, and its place is only rough.", "The lowest plasmon is taken as the first energy at which ε₁ rises through zero with an ε₂ under 2, or under 5 if that zero is sharp. The strongest peak of energy loss can lie far higher. Over 8 eV ε₁ often grazes zero, so the plasmon can be many eV wide, and another zero could have counted. Its energy hasn't been tested against measurement."], "values": {"unscreened_plasma_energy_of_free_electrons_eV": 5.0, "least_unscreened_plasma_energy_over_polarisations_eV": 4.84, "polarisation_of_plasmon_and_onset": "none, as they are those of the mean ε", "lowest_plasmon_eV": 12.12, "interband_onset_eV": null, "reflectance_percent": {"450 nm": 53, "550 nm": 53, "633 nm": 53, "650 nm": 53}, "permittivity_at_633_nm": {"ε1": 9.9, "ε2": 24}, "dip_in_reflectance": {"wavelength_nm": 600, "reflectance_percent": 52}, "interband_ε2": {"0.5 eV": 29, "0.75 eV": 17, "1 eV": 19, "1.25 eV": 20, "1.5 eV": 26, "2 eV": 24, "3 eV": 24, "5 eV": 13}, "colour_CIELAB": {"L*": 78, "a*": 0, "b*": 0, "C*": 0}, "sunlight_absorbed_by_an_opaque_piece_percent": 42, "daylight_through_a_10_nm_film_percent": 16, "width_of_hyperbolic_range_eV": 0.0, "absorption_of_a_small_sphere_in_water_um2_per_um3": {"400 to 700 nm": 9.0, "700 to 1350 nm": 5.1}, "mean_interband_ε2_from_800_to_2500_nm": 21}, "structure": {"cell": {"a": 2.931, "c": 10.341}, "sites": [["Ti", "1a", 0, 0, 0], ["Ti", "2g", 0, 0, 0.3342], ["Rh", "1d", 0.5, 0.5, 0.5], ["Ir", "2h", 0.5, 0.5, 0.1669]], "relaxed_in": "r²SCAN", "starting_structure": "a calculated one from the Alexandria database"}, "ground_state": {"method": "r²SCAN", "program": "dft", "energy_above_hull_meV_per_atom": 26, "magnetic_order": "none"}, "notes_on_the_results": {"notes": ["The free electrons' plasma energy is 5.00 eV (4.8 across c and 5.3 along c). The mean ε₁ first rises through zero at 1.07 eV, but with an ε₂ of 21 that is too damped to count as a plasmon. The lowest zero that is sharp, or has little loss, is the plasmon at 12.12 eV.", "Up to 8 eV, the mean ε₂ of the transitions between bands has a local peak of 27 at 2.3 eV. It is already over 1 at 0.3 eV, the lowest energy that is looked at, so no onset is given. A clear window, in which it stays under 1 just above the plasmon, is looked for only where the plasmon lies under 5 eV.", "At 633 nm, depending on the polarisation, it reflects 55% across c and 48% along c, a contrast of 7 points.", "The absorption of a small sphere of it in water has no strong, clear peak between 0.5 and 5 eV, but rises to 36 μm² per μm³ by 5 eV. The sphere's plasmon needs ε₁ near −3.5 and a small ε₂.", "From 3.10 eV to 3.83 eV, ε₁ is negative for one polarisation and positive for another, and that is the widest of several such stretches. But to count as hyperbolic it has to be larger in size than ε₂ in both, and no such range is 0.05 eV wide. Within that stretch it comes nearest at 3.42 eV, where ε is −6.0 + 23i across c and 7.5 + 29i along c."]}, "run_times": {"this_property": ["r²SCAN single point with independent-particle optics (6 atoms, 726 k-points, 363-point k-mesh for the optics, 105 bands, k·p interpolation between the k-points): 50 s on 4 vCPUs (Intel Xeon)."]}}